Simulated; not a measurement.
{"step": "Si–H + H₂O → Si–OH + H₂", "site": "a dangling bond on Si, backed by two N and one O", "place": "3.4 Å into the amorphous Si₂N₂O from interface 2, Si(001) under Si₂N₂O", "stack": "Si₂N₂O on Si(001)", "series": ["a molecule that takes the H off one passivated site (at H176, a dangling bond on Si, backed by two N and one O) in a stack of Si₂N₂O on Si(001), by the molecule", "water at one passivated site (at H176, a dangling bond on Si, backed by two N and one O) in a stack of Si₂N₂O on Si(001), by the passivant", "the step X–H + H₂O → X–OH + H₂ (X is the site's own atom), at the dangling bonds in a stack of Si₂N₂O on Si(001)"], "model": "The clean cell has 244 atoms and is 11.5 × 11.5 Å in the plane. It repeats 18 Å of Si and 10 Å of amorphous Si₂N₂O, with no vacuum. In the plane the Si has r²SCAN's lattice constant (a = 5.444 Å). The film is one small, fully bonded network of about 2.9 g/cm³, which stands in for the glass. The channel's atoms with one, two and three bonds to O or N number 2, 6 and 1 at interface 1, and 2, 6 and 1 at interface 2. The cell is one of 48 networks that were annealed by switching bonds under a model of springs, with eight H atoms on chosen sorts of site. The learned potential PET-MAD relaxed the lowest, and r²SCAN chose among eight for a low energy, a clean gap, a small field in the channel and a usual density. The first choice broke bonds as it aged, and this is a later one. The cell was aged until 47 anneals and pushes with PET-MAD proposed nothing that r²SCAN put 0.01 eV lower. r²SCAN then relaxed its atoms and its period. A real interface has many local structures, and this is only one.", "method": "Plane-wave PAW DFT in our DFT code, with waves that fade out about a cutoff of 510 eV and end at 561, the one k-point (¼, ¼, ¼) and 0.01 eV of Gaussian smearing. A model of springs sketched routes for this step, with its possible partners and the sides from which they meet. A learned potential followed those, and proposed 2 routes. The meta-GGA r²SCAN took a single point at each one's top, and relaxed the ends of each, with all atoms free in a fixed lattice. It ran a climbing-image nudged elastic band of five inner images on 2 of them, and the one with about the lowest top is given, with a preference for the named bonds and for low ends. That path dipped under an end, so it was run again from the dip. The screened hybrid HSE06 then relaxed that route's ends and band again. The values in the double range-separated hybrid HISS are single points on HSE06's structures. The values in r²SCAN+rVV10 and the GGA RPBE are single points on r²SCAN's structures. The periodic images of each stage's fitted dipole are removed by this study's own model of layered dielectrics. Every functional's start, top and end were solved with a search for lower electronic states. This is one step at one site of one model, and another mechanism can be lower. The energies have no vibrations, tunnelling or temperature.", "known_errors": "Against 10 measured activation energies of H₂'s reaction with dangling bonds and of the H's loss, with zero-point terms, HSE06 was 0.35 eV off on average (16% of their size). That missed our marks, but beat predicting no change between like cases. The others' mean misses were: HISS 0.36 eV (17%), r²SCAN 0.39 eV (18%). At the Si and Ge of a channel, its barriers counted from H₂ in the gas were on average 0.33 eV too low (21%), and its energies to free an H atom 0.48 eV too high (18%). Some of the measured barriers count from H₂ dissolved in the oxide, which could move that first error by 0.1 eV (6%) either way. Those are all in Si, SiGe, SiC or SiO₂, and no other material's, passivant's or step's energy was checked. In 162 cases drawn at random, a wider search from another seed found a top over 0.1 eV lower in r²SCAN for 11, by up to 1.05 eV (65% of its barrier). In 124 cases, VASP's r²SCAN barrier on the same structures differed by 0.01 eV on average (0.9%).", "conventions": "The reaction energy is the end's less the start's. Each is this route's own local minimum, with the reactants or the products side by side, and their lowest form can lie well under it. Atoms keep their numbers in the clean stack, but for added ones and the site's own H, which follow those, and z runs across the layers. Each near atom is given in one periodic image, so a bond may cross the cell's edge. An IAO charge is an atom's charge in our DFT code's intrinsic atomic orbitals.", "bonds_in_HSE06": {"broken": ["Si175–H245", "O246–H248"], "formed": ["Si175–O246", "H245–H248"]}, "barrier_eV": {"HSE06": 1.89, "HISS": 2.06, "r²SCAN": 1.78, "r²SCAN+rVV10": 1.75, "RPBE": 1.77}, "reverse_barrier_eV": {"HSE06": 2.33, "HISS": 2.55, "r²SCAN": 2.31, "r²SCAN+rVV10": 2.29, "RPBE": 2.15}, "reaction_energy_eV": {"HSE06": -0.44, "HISS": -0.49, "r²SCAN": -0.53, "r²SCAN+rVV10": -0.54, "RPBE": -0.38}, "eV over the neutral passivated site alone and H₂O in the gas": {"start": {"HSE06": 0.54, "HISS": 0.46, "r²SCAN": 0.31, "r²SCAN+rVV10": 0.07, "RPBE": 1.09}, "top": {"HSE06": 2.43, "HISS": 2.52, "r²SCAN": 2.09, "r²SCAN+rVV10": 1.82, "RPBE": 2.85}, "end": {"HSE06": 0.1, "HISS": -0.04, "r²SCAN": -0.22, "r²SCAN+rVV10": -0.47, "RPBE": 0.7}}, "agreement_of_the_functionals": {"spread_of_the_barrier": "0.31 eV, or 16% of HSE06's barrier", "all_give_the_reaction_energy_one_sign": true}, "paths": {"HSE06": {"distance_along_it_angstrom": [0.0, 2.02, 4.02, 6.09, 8.08, 9.77, 12.07], "uncorrected_energy_eV": [0.0, 1.89, 0.74, 0.44, 0.25, -0.06, -0.44], "lengths_angstrom": {"Si175–H245": [1.43, 1.7, 2.55, 2.78, 2.88, 3.56, 3.82], "Si175–O246": [2.96, 1.8, 1.62, 1.66, 1.66, 1.66, 1.63], "H245–H248": [2.1, 0.97, 0.73, 0.73, 0.74, 0.74, 0.75], "O246–H248": [0.96, 1.26, 1.92, 2.45, 3.08, 4.06, 3.71]}}, "r²SCAN": {"distance_along_it_angstrom": [0.0, 1.96, 3.78, 5.88, 7.86, 9.65, 11.32], "uncorrected_energy_eV": [0.0, 1.78, 0.69, 0.42, 0.18, -0.14, -0.53], "lengths_angstrom": {"Si175–H245": [1.43, 1.7, 2.48, 2.8, 2.95, 3.42, 3.75], "Si175–O246": [2.93, 1.81, 1.63, 1.64, 1.66, 1.65, 1.63], "H245–H248": [2.09, 0.97, 0.73, 0.73, 0.74, 0.74, 0.74], "O246–H248": [0.96, 1.27, 1.9, 2.37, 3.08, 3.82, 3.59]}}}, "hydrogen's_vibrations_in_r²SCAN": {"moving_atoms_with_all_others_held": ["H245", "H248"], "harmonic_modes_per_cm": {"start": [595, 743, 1084, 1121, 2509, 3655], "top": ["1132i", 812, 1078, 1269, 1795, 2118], "end": [269, 371, 403, 493, 556, 4326]}, "zero_point_energy_to_add_eV": {"barrier": {"H": -0.163, "D": -0.116}, "reverse_barrier": {"H": 0.04, "D": 0.029}, "reaction_energy": {"H": -0.204, "D": -0.144}}}, "rates": {"about": "Estimates as (kT/h) exp(−barrier/kT), with any zero-point term above, and with no entropy or tunnelling. They are for atoms that already lie as at that end, so the supply of a reactant isn't in them. A barrier under 0.15 eV has none, nor has a path with no top between its ends, or an end that is held or that lies over a dip. The isotope ratio is from the harmonic partition functions of the modes above. An error of 0.1 eV is a factor of 18 at 125 °C, and of 6 at 400 °C.", "forward at 125 °C": {"log10_per_second": {"HSE06": -8.9, "HISS": -11.1, "r²SCAN": -7.5, "r²SCAN+rVV10": -7.2, "RPBE": -7.4}, "spread_in_decades": 3.9, "rate_over_that_with_D_for_every_moving_H": 4.6}, "forward at 400 °C": {"log10_per_second": {"HSE06": 0.2, "HISS": -1.1, "r²SCAN": 1.0, "r²SCAN+rVV10": 1.3, "RPBE": 1.1}, "spread_in_decades": 2.4, "rate_over_that_with_D_for_every_moving_H": 2.7}, "reverse at 125 °C": {"log10_per_second": {"HSE06": -17.1, "HISS": -19.9, "r²SCAN": -16.8, "r²SCAN+rVV10": -16.6, "RPBE": -14.8}, "spread_in_decades": 5.1, "rate_over_that_with_D_for_every_moving_H": 1.4}, "reverse at 400 °C": {"log10_per_second": {"HSE06": -4.6, "HISS": -6.2, "r²SCAN": -4.4, "r²SCAN+rVV10": -4.3, "RPBE": -3.2}, "spread_in_decades": 3.0, "rate_over_that_with_D_for_every_moving_H": 1.7}}, "electrons_in_HSE06": {"gap of Si, eV": 1.13, "start": {"iao_charges": {"H245": -0.17, "O246": -0.7, "H247": 0.37, "H248": 0.41, "Si175": 1.37}}, "top": {"iao_charges": {"H245": -0.18, "O246": -0.76, "H247": 0.38, "H248": 0.3, "Si175": 1.54}}, "end": {"iao_charges": {"H245": 0.05, "O246": -0.8, "H247": 0.41, "H248": -0.05, "Si175": 1.66}}}, "ends_in_HSE06": {"start": [{"atom": "H245", "bonds_angstrom": {"Si175": 1.434}}, {"atom": "O246", "bonds_angstrom": {"H248": 0.962, "H247": 0.971}, "bond_angles_degrees": [106.2]}, {"atom": "H247", "bonds_angstrom": {"O246": 0.971}}, {"atom": "H248", "bonds_angstrom": {"O246": 0.962}}, {"atom": "Si175", "bonds_angstrom": {"H245": 1.434, "O232": 1.682, "N151": 1.69, "N160": 1.748}, "bond_angles_degrees": [96.5, 105.6, 105.9, 112.8, 116.4, 118.9]}], "end": [{"atom": "H245", "bonds_angstrom": {"H248": 0.746}}, {"atom": "O246", "bonds_angstrom": {"H247": 0.961, "Si175": 1.635}, "bond_angles_degrees": [115.6]}, {"atom": "H247", "bonds_angstrom": {"O246": 0.961}}, {"atom": "H248", "bonds_angstrom": {"H245": 0.746}}, {"atom": "Si175", "bonds_angstrom": {"O246": 1.635, "O232": 1.662, "N151": 1.685, "N160": 1.746}, "bond_angles_degrees": [94.1, 103.9, 105.0, 115.0, 118.1, 119.8]}]}, "near_atoms_in_HSE06_angstrom": {"start": {"H248": [0.11, -0.28, 1.21], "H245": [-0.45, -0.28, -0.81], "O246": [-0.75, -0.47, 1.59], "Si175": [-0.09, -1.65, -1.04], "H247": [-0.82, -1.44, 1.62], "O243": [-1.75, 1.28, -0.2], "O232": [1.16, -1.71, 0.08], "O229": [0.17, 1.67, 2.24], "Si193": [-1.49, 1.65, -1.75], "O222": [-1.22, 0.46, -2.82], "N151": [0.29, -1.75, -2.68], "N126": [-0.1, 2.69, -1.67], "Si214": [-2.85, 1.02, 0.92], "N164": [1.84, 2.67, 0.35], "N160": [-1.41, -2.76, -0.78], "Si186": [0.12, -0.21, -3.36], "O228": [1.32, 0.72, -2.89], "Si198": [1.26, -3.06, 1.02], "O242": [-3.45, -0.5, 0.66], "Si4": [-0.97, 1.04, 3.27], "O233": [3.15, 0.7, 1.84], "N144": [-0.32, -3.27, 1.78], "N154": [-2.61, 1.08, 2.62], "Si192": [-0.8, -3.99, 0.26], "Si201": [-2.76, -2.91, -1.88], "N162": [0.9, -4.21, -0.21], "O225": [2.41, -2.97, 2.11], "Si10": [-0.47, -0.97, 4.55], "Si2": [-0.98, -3.04, 3.42]}, "top, those over 0.1 Å from the start": {"H248": [0.0, 0.0, 0.0], "H245": [0.41, 0.06, -0.87], "O246": [-0.81, -0.77, 0.58], "Si175": [-0.05, -1.58, -0.84], "H247": [-0.69, -1.35, 1.35], "O232": [1.35, -1.85, 0.04], "O229": [0.1, 1.6, 2.18], "O222": [-1.21, 0.37, -2.64], "N151": [0.31, -1.69, -2.55], "N160": [-1.35, -2.82, -0.84], "O228": [1.33, 0.79, -2.96], "Si4": [-0.98, 1.13, 3.34], "N162": [0.92, -4.32, -0.15], "O225": [2.42, -3.07, 2.17]}, "end, those over 0.1 Å from the start": {"H248": [1.02, -0.96, 2.66], "H245": [1.53, -0.56, 2.29], "O246": [-0.27, -0.1, -0.71], "H247": [0.06, 0.22, 0.13], "O243": [-1.83, 1.52, -0.12], "O232": [1.26, -1.8, 0.06], "O229": [0.05, 1.6, 2.14], "Si193": [-1.44, 1.55, -1.7], "Si214": [-2.93, 1.11, 0.94], "Si4": [-1.02, 1.15, 3.34], "O225": [2.43, -3.13, 2.1]}}, "other_routes_in_r²SCAN": ["Its top lies 0.06 eV under the given one's, and in it N152–Si209 also breaks, Si193–O246 also forms and Si175–O246 doesn't change as named."], "run_times": ["r²SCAN relaxation in our DFT code (244 atoms): 43 s on 16 vCPUs (AMD EPYC).", "r²SCAN single point with a search for lower states in our DFT code (244 atoms): 87 s on 16 vCPUs (AMD EPYC).", "sketches of the reaction's routes from a model of springs: 4 s on 2 vCPUs (AMD EPYC).", "searches for saddles and their ends with a learned potential, and not DFT (247 atoms): 78 s on one shared H100.", "r²SCAN single point in our DFT code, 2 runs (247 atoms): 39 to 79 s each on 16 vCPUs (AMD EPYC, Intel Xeon Platinum 8375C).", "r²SCAN relaxation of a reaction's end in our DFT code, 4 runs (247 atoms): 83 to 152 s each on 16 vCPUs (AMD EPYC, AMD EPYC 9R45, Intel Xeon, Intel Xeon 6975P-C).", "r²SCAN elastic band in our DFT code, 2 runs (247 atoms): 683 to 3,035 s each on 16 vCPUs (AMD EPYC, Intel Xeon Platinum 8488C).", "r²SCAN relaxation of a reaction's end in our DFT code, 2 runs (247 atoms): 9 to 12 s each on one H100.", "r²SCAN elastic band in our DFT code (247 atoms): 72 s on one H100.", "r²SCAN single point with a search for lower states in our DFT code, 3 runs (247 atoms): 10 to 14 s each on one H100.", "HSE06 relaxation in our DFT code (244 atoms): 251 s on 16 vCPUs (AMD EPYC).", "HSE06 single point with a search for lower states in our DFT code (244 atoms): 364 s on 32 vCPUs (AMD EPYC).", "HSE06 relaxation of a reaction's end in our DFT code, 2 runs (247 atoms): 16 s each on one H100.", "HSE06 elastic band in our DFT code (247 atoms): 175 s on one H100.", "HSE06 single point with a search for lower states in our DFT code, 3 runs (247 atoms): 30 to 33 s each on one H100.", "HISS single point with a search for lower states in our DFT code, 3 runs (247 atoms): 47 to 59 s each on one H100.", "HISS single point with a search for lower states in our DFT code (244 atoms): 365 s on 32 vCPUs (AMD EPYC).", "RPBE single point with a search for lower states in our DFT code, 3 runs (247 atoms): 9 to 14 s each on one H100.", "RPBE single point with a search for lower states in our DFT code (244 atoms): 56 s on 16 vCPUs (AMD EPYC).", "r²SCAN+rVV10 single point with a search for lower states in our DFT code, 3 runs (247 atoms): 10 to 11 s each on one H100.", "r²SCAN+rVV10 single point with a search for lower states in our DFT code (244 atoms): 101 s on 16 vCPUs (AMD EPYC).", "r²SCAN displacements of hydrogen in our DFT code, 3 runs (247 atoms): 227 to 1,092 s each on 16 vCPUs (AMD EPYC, Intel Xeon)."]}